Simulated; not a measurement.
{"formula": "YPtCuIn", "space_group": "F-43m", "property": "plasma frequency and Fermi velocity", "method": {"name": "r²SCAN", "program": "The DFT code and BoltzTraP2 26.3.1", "known_error": "In our tests on 28 metals, its plasma frequencies missed the measured ones by 13% in the median and were mostly too high, most of all in the magnets Fe and FeSn, at 1.7 and 2.6 times the measured."}, "notes": ["BoltzTraP2 interpolated the bands from 624 irreducible k-points. The sums over the Fermi surface are at 300 K, without spin–orbit coupling. The plasma frequency is Drude's, unscreened. All electrons are taken to have one mean free path λ, which isn't calculated. Correlations that make electrons heavier are left out."], "structure": {"cell": {"a": 6.698}, "sites": [["Y", "4a", 0, 0, 0], ["Pt", "4c", 0.25, 0.25, 0.25], ["Cu", "4d", 0.75, 0.75, 0.75], ["In", "4b", 0.5, 0.5, 0.5]], "relaxed_in": "r²SCAN", "starting_structure": "a calculated one from the Open Quantum Materials Database"}, "values": {"plasma_frequency_eV": 5.58, "rms_fermi_velocity_1e5_m_per_s": 6.81, "resistivity_times_mean_free_path_1e-16_ohm_m2": 11.1}, "ground_state": {"method": "r²SCAN", "program": "dft", "energy_above_hull_meV_per_atom": 154, "magnetic_order": "none"}, "notes_on_the_results": {"notes": ["On their own k-mesh, these sums have 0.48 states per eV and atom at the Fermi level."]}, "run_times": {"this_property": ["r²SCAN single point with band energies, 7 runs (4 atoms, 9×9×9 k-mesh): from 7 s (bands at 45 k-points) to 17 s (bands at 320 k-points) on 4 vCPUs (Intel Xeon), summing to 91 s.", "BoltzTraP2, band interpolation and Boltzmann transport, 4 runs (4 atoms, 4 bands): from 8 s (45 irreducible k-points) to 13 s (624 irreducible k-points) on 4 vCPUs (AMD EPYC), summing to 38 s.", "Together these used 8.6 vCPU-minutes."]}}